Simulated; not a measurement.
{"step": "Ir(CH2CHCHCH2)(Cp)* → Ir(CH2CHCHCH2)* + (Cp)*", "covered_by": "O*, 14 in the cell, or 7.7 a nm²", "abbreviations": {"Cp": "cyclopentadienyl, C5H5"}, "face": "Ir(211)", "about": "Part of a network of reactions for the thermal atomic layer deposition of Ir on itself. The slab was cut from the crystal at rev-vdW-DF2's lattice (a = 3.859 Å), and is 8.5 Å thick, with its lowest 50% of atoms held. It has (111) terraces three atoms wide, between (100) steps. In rev-vdW-DF2's tests of this slab with Cl, CO and an adatom, a finer k-mesh than the energies' moved an energy of adsorption by up to 0.008 eV (0.4%), a wider cell (where the site was the same) by 0.009 eV (0.5%), and more held layers by 0.02 eV (1.2%), where the percentages are of those energies' mean size.", "method": "Plane-wave PAW DFT in our DFT code. rev-vdW-DF2 made the structures and vibrations, from starts that learned potentials proposed, and r²SCAN+rVV10, optB88-vdW and RPBE are single points on those structures. optB88-vdW is close kin to rev-vdW-DF2, so their agreement shows little. RPBE has no dispersion, so it binds large fragments too weakly, to the slab and to each other. A star marks what is adsorbed. Energies are electronic, with no zero-point energy unless they say so. PET-MAD ran with D3 dispersion. The slab is Ir120, with its lowest 60 atoms held, in a cell of 1.82 nm² by 25 Å, with a dipole correction. Its k-mesh is 2×2 shifted for structures and 2×2 shifted for energies, which are extrapolated from a Gaussian smearing of 0.2 eV. Each energy had a search for lower electronic states. rev-vdW-DF2's also tested for a magnet, and the other methods have spin only where it found one. In a bond or a structure the slab's atoms are marked (s) and the layer's (l), and z is from the slab's highest atom under the layer alone. Atoms count as bonded within 1.22 times the sum of their covalent radii plus 0.1 Å, and hollows of different stacking aren't told apart. Wavenumbers are with the slab held still, so by the reduced mass the stretch of a bond to one of its atoms is too low, by up to about half where that atom is much the lighter. The layer is held still too, so the stretch of a heavy atom's bond to one of its light atoms can be several times too low. The layer's copies are spectators, and whatever the equation names is added to them. Every structure has that same count, which stay whole on the slab but are arranged anew, and its energy is taken against the layer alone, as its own search arranged it, which needn't be the lowest way. What is added can squeeze the spectators into the rest of a small cell, which can cost more than on a wide face at this coverage. Only a metal atom that is added, bare or in a complex, may bond to spectators, and not if one of its ligands is their like. Any other bond to one counts as another species, and so as another step. Whether such a layer would form, or last at a process's temperature, isn't tested here. Each reactant and product is at its lowest found, in a cell of its own with the whole layer. But Ir(CH2CHCHCH2)(Cp)* was sought by landing the free molecule, so a lower form may lie behind a barrier. A path may pass through such a form, and the values still count from the given one.", "the_layer_alone_in_rev-vdW-DF2": {"copies_by_their_bonds": {"O to 2 Ir": 10, "O to 3 Ir": 4}}, "search": "The learned potential PET-MAD began 32 scans, tried tops in 176 further arrangements of the spectators, and refined the lowest. A further search put DFT's top on the clean face among the spectators. DFT tried only the lowest few paths, and a lower one may exist. Moves between sites, of the spectators too, are taken to be faster than the step.", "known_errors": ["Against 15 barriers of small molecules on Ru, Rh, Ir and NiAl, derived from measurements (three are those of functionals that match molecular beams, one of them RPBE), the mean absolute error was 0.41 eV (46% of the mean size) in rev-vdW-DF2, 0.50 (55%) in r²SCAN+rVV10, 0.35 (39%) in optB88-vdW and 0.16 (18%) in RPBE. On average rev-vdW-DF2 put the 7 from the gas 0.56 eV (77%) too low, the 5 splittings on the surface 0.29 eV (31%) too low and the 3 recombinations 0.28 eV (22%) too high. In rev-vdW-DF2, 29 differences between them of over 0.2 eV (0.87 on average) were 58% off, and 86% had the right sign. So rev-vdW-DF2 missed our pass mark (0.2 eV and 25%, with differences under 50% off and 85% right in sign). RPBE met it. Trends between faces are barely tested. No measured case had a halogen, a precursor or a large ligand, or was on Mo or a silicide.", "In all 26 whole reactions that were checked against tabulated enthalpies (of metal halides, carbonyls and RuO₄), all four methods put the way from the gaseous precursor to the film too far uphill, by a mean 1.6 to 1.9 eV a molecule (47% to 57% of the mean size). Their spread doesn't show this error, and how it's shared among the steps is unknown.", "That check is of clean faces. Among spectators only two values were checked, water's binding among O on Ru and CO's barrier to burning among O on Rh (with 0.44 of a layer, against the measured 0.5), and the mean absolute error was 0.18 eV (20% of the mean size) in rev-vdW-DF2, 0.33 (37%) in r²SCAN+rVV10, 0.18 (21%) in optB88-vdW and 0.27 (30%) in RPBE. These are too few for a pass.", "A lower arrangement may exist. A fragment that is no step's reactant has seldom had such a start.", "Of 161 random states and tops on covered faces, a search twice as long from another seed found one lower by over 0.1 eV for 29 (18%), by 1.12 eV at most, and only a higher one for 25. It found one for 1 of the 2 that had none.", "In 14 random cases with no spin in the narrower cells, VASP's r²SCAN+rVV10 gave the saddles' heights over their two ends within 0.008 eV of this program's on average (1.0% of their mean size), and 0.04 eV at worst."], "outcome": "The top is a saddle that was converged on DFT's forces, with a negative curvature along its mode. DFT relaxations from its two sides gave the structures before and after it. Those could stop at 0.05 eV/Å, so either may be a shelf and no true minimum. It's the highest point of a path of several stages, not all of which DFT followed. The reactants are still whole on both sides of this saddle, so it only changes how they're bound. A further search went on from there towards the products, and its top lies 0.88 eV lower in rev-vdW-DF2.", "top_above_the_reactants_eV": {"covered": {"rev-vdW-DF2": 1.82, "r²SCAN+rVV10": 1.68, "optB88-vdW": 1.99, "RPBE": 2.75, "range": "1.07 eV, 52% of their mean size (0.31 eV without RPBE)"}, "clean": {"rev-vdW-DF2": 0.04, "r²SCAN+rVV10": 0.05, "optB88-vdW": 0.02, "RPBE": 0.05}}, "top_above_the_free_molecule_eV": {"covered": {"rev-vdW-DF2": -0.51, "r²SCAN+rVV10": -1.36, "optB88-vdW": -0.37, "RPBE": 3.32, "range": "4.68 eV, 337% of their mean size (0.99 eV without RPBE)", "signs": "differ, but only by RPBE's"}, "clean": {"rev-vdW-DF2": -4.42, "r²SCAN+rVV10": -5.06, "optB88-vdW": -4.27, "RPBE": -1.79}}, "rise_of_the_top_from_the_clean_face_eV": {"rev-vdW-DF2": 3.91, "r²SCAN+rVV10": 3.7, "optB88-vdW": 3.9, "RPBE": 5.1, "range": "1.40 eV, 34% of their mean size (0.21 eV without RPBE)", "signs": "agree"}, "entrance": "PET-MAD pressed the molecule through the layer onto the slab and lifted it off in several ways, and DFT relaxed only the highest point of the lowest one or two, with the height of its centre held and springs that keep its bonds from stretching far, which can raise it. A point whose layer then moved by over 0.8 Å is passed over, so the easiest way in may be lower. It lay 2.5 Å from the slab, and at -0.17 eV against the free molecule in rev-vdW-DF2. So no clear barrier over the gas was seen, but the potential may hide one further in. In rev-vdW-DF2 it takes 0.8 eV/Å to hold it there, so it's on a steep slope, and the top lies elsewhere. The layer moved by up to 0.3 Å in that relaxation, so a point further in may lie higher.", "rates": {"about": "By transition-state theory, at kT/h over the highest in free energy of the top and the two sides, with no tunnelling, diffusion or count of equivalent paths. Where two fragments meet, a constant is per site, and is to be multiplied by both coverages. The adsorbate's atoms vibrate harmonically on a rigid slab, with imaginary modes and those under 50 cm⁻¹ raised to that, which understates the entropy of what is loosely bound. They leave out the layer's own vibrations and the entropy of its arrangements. The products apart have no energy here, so no rise to them is counted.", "°C": [200, 300, 400], "forward": {"rev-vdW-DF2_zero_point_change_to_the_top_eV": -0.09, "rev-vdW-DF2_prefactor_over_the_top_at_300_°C_per_s": "1.1e+12", "log10_rate_constant_per_s": {"rev-vdW-DF2": [-6.4, -3.2, -0.9], "r²SCAN+rVV10": [-4.9, -1.9, 0.2], "optB88-vdW": [-8.2, -4.7, -2.2], "RPBE": [-16.3, -11.3, -7.8], "range": [11.4, 9.4, 8.0], "range_without_RPBE": [3.3, 2.8, 2.4]}}, "from_the_gas": {"about": "Of an ideal gas that is trapped at every collision, and then either leaves or takes this step, on 15 sites a nm². It assumes a free way to where the path begins, which may be a ready hole in the layer, so the real chance may be orders of magnitude lower.", "collisions_per_site_and_s_at_10_Pa": [4600.0, 4200.0, 3800.0], "log10_chance_per_collision_if_the_way_in_is_free": {"rev-vdW-DF2": [-1.4, -2.3, -2.9], "r²SCAN+rVV10": [0.0, 0.0, 0.0], "optB88-vdW": [-2.9, -3.6, -4.0], "RPBE": [-42.2, -36.0, -31.5], "range": [42.2, 36.0, 31.5], "range_without_RPBE": [2.9, 3.6, 4.0]}}}, "in_rev-vdW-DF2": {"apart": {"Ir(CH2CHCHCH2)(Cp)*": "Ir to 3 Ir; C to 1 Ir (×2)"}, "along_the_path": {"before": {"eV_against_the_top_on_the_structures_mesh": -0.06, "parting_Ir1–C12_Å": 2.11, "bonded": "Ir to 4 Ir; C to 1 Ir (×5)"}, "top": {"eV_against_the_top_on_the_structures_mesh": 0.0, "parting_Ir1–C12_Å": 2.16, "bonded": "Ir to 4 Ir; C to 1 Ir (×5)"}, "after": {"eV_against_the_top_on_the_structures_mesh": -0.13, "parting_Ir1–C12_Å": 2.25, "bonded": "Ir to 4 Ir; C to 1 Ir (×5)"}}, "at_the_top": {"bonds_to_the_slab_Å": {"Ir1–Ir(s)": [2.59, 2.6, 2.86, 2.96], "C2–Ir(s)": [2.14], "C7–Ir(s)": [2.38], "C9–Ir(s)": [2.14], "C16–Ir(s)": [2.16], "C18–Ir(s)": [2.15]}, "own_bonds_Å": {"Ir1–C5": 2.24, "C2–C5": 1.51, "C5–C7": 1.45, "C7–C9": 1.44, "Ir1–C12": 2.16, "C12–C14": 1.42, "C14–C16": 1.48, "C16–C18": 1.5, "Ir1–C20": 2.21, "C12–C20": 1.45, "C18–C20": 1.5}, "bader_charge_e": 0.21, "bader_charges_e": {"Ir1": 0.23, "C2": -0.14, "C5": -0.05, "C7": -0.1, "C9": -0.11, "C12": -0.1, "C14": -0.03, "C16": -0.1, "C18": -0.08, "C20": -0.06}, "work_function_eV": {"the_layer_alone": 6.82, "with_it": 5.34}, "wavenumbers_cm-1": "122i 59 91 127 138 153 166 228 235 255 272 290 334 405 434 459 489 565 627 635 699 754 769 790 816 840 843 865 874 885 929 949 955 990 993 997 1008 1041 1056 1062 1094 1135 1193 1197 1215 1266 1311 1325 1358 1361 1398 1430 2893 2932 2973 2982 2985 3007 3046 3070 3089 3100 3102", "to_the_nearest_spectators_Å": ["H4–O(l) 2.49", "H15–O(l) 2.59", "H11–O(l) 2.61"], "structure_Å": "Ir1 0.00 0.00 0.83; C2 -0.85 -3.07 1.62; H3 -1.30 -3.70 2.41; H4 0.17 -3.45 1.43; C5 -0.79 -1.65 2.13; H6 -0.13 -1.56 3.01; C7 -2.01 -0.88 2.22; H8 -1.98 0.09 2.72; C9 -3.33 -1.38 1.91; H10 -3.53 -2.45 2.05; H11 -4.16 -0.73 2.18; C12 0.62 0.87 2.71; H13 -0.15 0.72 3.47; C14 0.96 2.14 2.15; H15 0.30 3.01 2.17; C16 2.40 2.18 1.84; H17 2.90 2.91 2.51; C18 2.87 0.76 1.92; H19 3.71 0.58 2.61; C20 1.66 -0.05 2.29; H21 1.80 -1.05 2.69; Ir(s) -0.47 -0.57 -1.66; Ir(s) 1.49 1.19 -0.94; Ir(s) 1.87 -1.44 -0.80; Ir(s) -2.63 -1.00 -0.08; Ir(s) -2.02 -3.61 -0.08; Ir(s) 3.28 2.90 0.01; Ir(s) 3.82 0.37 0.03; O(l) 2.42 -2.69 0.69; O(l) -0.88 3.53 -0.07; O(l) -5.18 1.17 0.71"}}, "notes": ["On the clean face, the reactants are still whole on both sides of the saddle, so it only changes how they're bound.", "In RPBE the reactant lies above the free molecule at this structure, so barriers and rates from that state mean little there."], "run_times": ["a search for a fragment's layers with the learned potential PET-MAD (158 atoms): 4,424 s on 16 vCPUs (AMD EPYC).", "anneals by molecular dynamics, and relaxations with a learned potential, and not DFT (134 atoms): 85 s on one shared H100.", "relaxations with a learned potential, and not DFT (134 atoms): 1 s on one shared H100.", "rev-vdW-DF2 relaxation of a slab in our DFT code, 4 runs (134 atoms): 183 to 268 s each on 16 vCPUs (AMD EPYC, Intel Xeon).", "rev-vdW-DF2 single point on a slab in our DFT code, with a search for lower electronic states, 3 runs (134 to 155 atoms): 117 to 1,081 s each on 16 vCPUs (AMD EPYC, Intel Xeon).", "a search for a fragment's poses with the learned potential PET-MAD (141 atoms): 1,799 s on 16 vCPUs (AMD EPYC).", "a search for a step's saddles with the learned potential PET-MAD, 4 runs (141 to 155 atoms): 1,206 to 4,817 s each on 16 vCPUs (AMD EPYC).", "a search for a fragment's poses among spectators with the learned potential PET-MAD (155 atoms): 1,572 s on 16 vCPUs (Intel Xeon).", "rev-vdW-DF2 search for a saddle and its ends in our DFT code, with the learned potential PET-MAD choosing the steps, 2 runs (155 atoms): 3,316 to 5,686 s each on 16 vCPUs (AMD EPYC, Intel Xeon).", "r²SCAN+rVV10 single point on a slab in our DFT code, with a search for lower electronic states, 2 runs (134 to 155 atoms): 465 to 521 s each on 16 vCPUs (Intel Xeon).", "optB88-vdW single point on a slab in our DFT code, with a search for lower electronic states, 2 runs (134 to 155 atoms): 153 to 160 s each on 16 vCPUs (Intel Xeon).", "RPBE single point on a slab in our DFT code, with a search for lower electronic states, 2 runs (134 to 155 atoms): 118 to 170 s each on 16 vCPUs (Intel Xeon).", "rev-vdW-DF2 force constants of an adsorbate by finite differences in our DFT code, 4 runs (155 atoms): 1,368 to 3,557 s each on 16 vCPUs (AMD EPYC, Intel Xeon)."]}